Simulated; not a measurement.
{"material": "amorphous SiO₂/largely crystalline HfO₂ with an oxide layer of 50% Dy and 50% Gd", "family": "dipole layers between amorphous silica and largely crystalline hafnia", "design": {"dopant": "Dy", "codopant": "Gd", "share": 50}, "added_cations_1e14_per_cm2": {"Dy": 3.63, "Gd": 3.63}, "method": "Learned potentials made this structure. NEP89 quenched the two films, and PET-MAD relaxed them, and then, with every mass set to 25 u, melted the middle of the stack at 5000 K, held it at 3200 K for 4.5 ps, cooled it to 1400 K in 9 ps and then to 100 K, and relaxed it. r²SCAN in VASP at 420 eV (PAW, Γ point, dipole correction) then relaxed it for up to 12 steps, towards 0.12 eV/Å. Atoms tagged 0 stayed where the potentials put them, and those tagged 2 moved as one body. A threshold shift is the vacuum step of a blank, which is the same stack with a layer of HfO₂, less this stack's. The learned potential is poor for open 4f shells, so it melted Y in place of Dy, and only the DFT relaxation tells the two apart. There Dy is trivalent, with its 4f electrons held in the core, so their levels are left out of the gap. The learned potential is poor for open 4f shells, so it melted Y in place of Gd, and only the DFT relaxation tells the two apart. There Gd is trivalent, with its 4f electrons held in the core, so their levels are left out of the gap. Our DFT code has no PAW file of Eu, Gd or Yb with 4f in the core, so VASP calculated these cells. The undoped ones are our DFT code's.", "check_against_measurements": "This method missed its check: for six elements, differences between mean shifts were 0.32 V off, where 0.25 was allowed and predicting no change gives 0.44. That supports a large change's direction, and not its size. The other quantities are unchecked. Measured with Dy alone, in other stacks: about −0.25 V from a 1 nm cap, of which an unknown share reached the interface (Van Elshocht et al., Journal of Vacuum Science and Technology B 27, 209, 2009). Measured with Gd alone, in other stacks: about −0.35 V from a cap of unknown dose, though +0.11 V without the gate's silicon overlayer (Caraveo-Frescas et al., Applied Physics Letters, 2012).", "limits": "There is no silicon channel, gate metal or fixed charge, and the layer was put at the interface by hand. The potentials have no explicit long-range electrostatics. PET-MAD's energies favour large dipoles more than r²SCAN's do, so it probably exaggerates differences between layers. The slab's free faces can set its gap. The melt's height is fixed by an assumed volume for each oxide, which the added thickness mostly repeats.", "note": "This is one small glass. Its step scatters from glass to glass by 0.6 to 1.2 V, depending on the layer, so only the mean of many is a prediction. A state's shares are of its weight inside VASP's PAW spheres, and another division would give other shares.", "caution": "Some of these results are doubtful; see the notes after them.", "zero_of_the_shifts": "The blank only adds HfO₂ to HfO₂, which should shift nothing, yet its vacuum step lies 0.26 ± 0.05 V from that of the stack with no layer, for an unknown cause. So the zero of these shifts is unsure by about that much, and those from the blank were mostly more negative than the measured ones.", "threshold_shift_of_all_cells_V": {"mean": -0.397, "standard_error": 0.07, "cells": 128, "mean_from_the_stack_with_no_layer": -0.133}, "r2SCAN": {"vacuum_step_hafnia_less_silica_eV": -0.917, "slab_gap_eV": 4.514, "highest_filled_state_shares": {"O": 0.94, "Si": 0.0, "Hf": 0.06, "Dy": 0.0, "Gd": 0.0}, "lowest_empty_state_shares": {"O": 0.14, "Si": 0.0, "Hf": 0.86, "Dy": 0.0, "Gd": 0.0}, "threshold_shift_V": -0.979, "largest_force_left_eV_per_angstrom": 0.119, "dopants": {"Dy": {"effective_coordination_number": 5.24, "oxygen_bond_angstrom": 2.261, "share_of_its_oxygens_on_Si": 0.65, "share_of_its_oxygens_on_Hf": 0.4}, "Gd": {"effective_coordination_number": 5.55, "oxygen_bond_angstrom": 2.274, "share_of_its_oxygens_on_Si": 0.48, "share_of_its_oxygens_on_Hf": 0.62}}, "Si_O_Si_bridges": 40, "oxygens_on_one_Si": 16, "O_O_bonds": 0}, "structure_from_the_learned_potentials": {"cell_angstrom": [10.5, 10.5, 29.0], "elements": "O O O O Si Si O Si Si Si Si O O Si O O O O Si O O O Si O O O Si Si O Si Si Si Si O O O O Si O O O Si O Si O O O O Si O O O O O O Si Si O Si O O O O O Si O O O O Si O O Hf O O O O O O O O O O O O O O Hf O Hf O Hf O O Hf O O O O O Hf Hf O Hf O O O O O Hf O Hf Hf Hf O Hf O Hf O Hf O O O O O O Hf Hf Hf O Hf O O O Hf Hf Hf O O O O Hf Hf O O Dy Dy Dy O O O Dy O Gd Gd Gd O O O O O O Gd O", "tags": "11100110101111110100100100100100010101110111101110000011010011101010010111211112112221122211221212112121222222211222121212121112221211212112111211111111111111111111", "positions_angstrom": [[1.164, 3.222, 10.52], [1.24, 5.857, 10.958], [1.431, 1.884, 12.689], [1.158, 9.436, 7.262], [10.282, 9.322, 8.068], [4.521, 4.584, 12.003], [4.032, 9.855, 13.024], [3.871, 9.848, 6.576], [2.26, 2.315, 11.367], [7.702, 5.45, 6.528], [3.753, 0.254, 9.499], [4.473, 5.964, 11.106], [0.769, 4.53, 16.024], [0.963, 6.002, 12.555], [10.261, 6.928, 13.061], [2.655, 1.005, 10.488], [6.388, 6.367, 6.329], [0.57, 9.684, 12.294], [8.786, 3.986, 8.921], [4.925, 8.612, 6.406], [10.212, 4.702, 9.106], [4.45, 1.598, 8.898], [5.206, 7.167, 7.089], [8.853, 8.656, 11.046], [5.641, 7.363, 8.654], [8.546, 9.056, 5.488], [3.508, 6.201, 14.341], [4.771, 2.083, 7.385], [7.656, 3.997, 5.793], [1.142, 4.712, 9.819], [1.164, 9.407, 5.65], [3.706, 4.853, 7.985], [9.131, 0.048, 5.891], [5.006, 4.866, 8.978], [3.899, 6.18, 7.049], [8.236, 3.624, 10.427], [9.299, 10.493, 7.521], [7.374, 4.61, 11.458], [7.966, 1.904, 13.379], [2.325, 6.502, 13.308], [9.624, 7.906, 7.608], [10.002, 9.756, 11.103], [9.881, 2.537, 15.017], [7.825, 0.526, 12.534], [4.569, 9.749, 10.459], [0.422, 7.996, 5.242], [9.124, 0.707, 11.461], [5.978, 3.891, 11.842], [5.54, 6.171, 9.822], [3.931, 3.467, 7.153], [6.352, 2.299, 7.252], [4.395, 0.877, 6.341], [0.125, 0.099, 5.185], [2.744, 9.601, 5.392], [0.542, 4.557, 13.173], [4.1, 9.28, 14.56], [9.46, 7.758, 5.972], [8.115, 9.863, 13.627], [7.792, 2.586, 6.599], [8.871, 6.288, 5.752], [6.984, 5.963, 10.597], [8.296, 4.924, 12.73], [4.459, 5.023, 13.609], [8.246, 1.367, 5.609], [5.279, 9.628, 11.92], [8.867, 2.793, 7.81], [3.442, 3.418, 11.684], [2.251, 5.004, 8.683], [7.91, 5.144, 8.133], [0.434, 2.954, 16.204], [3.472, 9.816, 8.164], [0.145, 9.698, 9.599], [4.531, 0.641, 19.716], [2.972, 7.437, 17.972], [1.414, 9.431, 23.812], [5.558, 2.472, 19.896], [8.128, 4.208, 18.228], [5.582, 5.93, 19.804], [5.837, 7.828, 17.991], [6.657, 5.932, 23.815], [3.093, 9.367, 20.006], [8.434, 0.875, 18.12], [1.729, 7.68, 21.996], [9.472, 9.436, 23.763], [9.469, 5.94, 23.77], [10.249, 10.072, 15.638], [7.74, 9.417, 16.604], [5.51, 0.683, 23.384], [4.259, 4.19, 21.802], [8.101, 5.936, 22.293], [5.649, 9.333, 20.027], [4.314, 7.649, 19.639], [4.259, 0.683, 21.797], [6.985, 4.185, 22.0], [6.926, 5.848, 18.35], [6.984, 0.684, 21.999], [3.123, 5.955, 20.21], [4.215, 5.943, 23.76], [8.418, 5.895, 20.151], [5.394, 9.774, 15.316], [5.513, 4.184, 23.387], [6.944, 2.434, 18.403], [6.983, 7.685, 22.002], [4.225, 4.228, 19.688], [1.732, 0.683, 21.995], [9.511, 0.684, 21.809], [9.471, 2.434, 23.764], [6.658, 9.435, 23.815], [1.73, 4.187, 21.99], [2.847, 9.432, 22.279], [4.216, 9.435, 23.752], [9.684, 0.896, 19.702], [1.83, 2.212, 18.533], [0.267, 0.682, 23.39], [9.51, 4.187, 21.81], [5.509, 7.684, 23.388], [5.97, 0.586, 18.25], [0.267, 4.183, 23.391], [8.377, 7.422, 18.098], [0.264, 7.681, 23.394], [0.824, 0.436, 18.752], [1.413, 5.929, 23.814], [8.617, 9.424, 20.05], [1.414, 2.436, 23.806], [3.328, 0.849, 18.128], [3.088, 2.434, 20.173], [9.596, 8.402, 16.456], [2.85, 5.934, 22.282], [8.099, 9.434, 22.291], [4.216, 2.435, 23.751], [9.662, 4.118, 19.587], [6.658, 2.434, 23.811], [1.699, 1.963, 16.301], [0.192, 8.508, 18.238], [8.101, 2.434, 22.29], [9.713, 7.465, 19.636], [2.848, 2.436, 22.277], [10.417, 2.971, 17.774], [8.315, 2.477, 20.13], [9.512, 7.681, 21.809], [0.318, 5.79, 18.98], [1.805, 5.867, 17.383], [7.099, 9.48, 18.591], [4.259, 7.683, 21.799], [6.76, 2.467, 16.301], [9.826, 2.847, 12.598], [5.316, 4.057, 15.914], [8.152, 0.893, 15.538], [0.404, 2.576, 20.1], [6.541, 5.717, 16.277], [6.03, 8.266, 12.267], [8.123, 7.731, 12.705], [2.683, 4.161, 18.202], [2.158, 9.526, 17.731], [9.738, 5.56, 14.796], [1.209, 0.113, 14.092], [0.482, 6.955, 16.109], [4.35, 7.594, 14.545], [5.493, 4.122, 18.032], [3.311, 5.548, 15.798], [8.437, 7.343, 15.031], [6.351, 0.378, 11.889], [6.368, 7.884, 15.802], [2.692, 9.551, 15.309]]}, "structure_after_r2SCAN": {"cell_angstrom": [10.5, 10.5, 29.0], "elements": "O O O O Si Si O Si Si Si Si O O Si O O O O Si O O O Si O O O Si Si O Si Si Si Si O O O O Si O O O Si O Si O O O O Si O O O O O O Si Si O Si O O O O O Si O O O O Si O O Hf O O O O O O O O O O O O O O Hf O Hf O Hf O O Hf O O O O O Hf Hf O Hf O O O O O Hf O Hf Hf Hf O Hf O Hf O Hf O O O O O O Hf Hf Hf O Hf O O O Hf Hf Hf O O O O Hf Hf O O Dy Dy Dy O O O Dy O Gd Gd Gd O O O O O O Gd O", "tags": "11100110101111110100100100100100010101110111101110000011010011101010010111211112112221122211221212112121222222211222121212121112221211212112111211111111111111111111", "positions_angstrom": [[1.096, 3.175, 10.391], [1.223, 5.836, 10.882], [1.363, 1.866, 12.575], [1.158, 9.436, 7.262], [10.282, 9.322, 8.068], [4.458, 4.532, 11.868], [3.928, 9.767, 12.932], [3.871, 9.848, 6.576], [2.183, 2.29, 11.262], [7.702, 5.45, 6.528], [3.733, 0.247, 9.476], [4.424, 5.954, 11.04], [0.729, 4.335, 15.751], [0.858, 5.915, 12.456], [10.15, 6.84, 12.909], [2.607, 0.98, 10.418], [6.388, 6.367, 6.329], [0.387, 9.726, 12.287], [8.786, 3.986, 8.921], [4.925, 8.612, 6.406], [10.191, 4.734, 9.047], [4.45, 1.598, 8.898], [5.206, 7.167, 7.089], [8.776, 8.638, 10.871], [5.641, 7.363, 8.654], [8.546, 9.056, 5.488], [3.426, 6.055, 14.226], [4.771, 2.083, 7.385], [7.656, 3.997, 5.793], [1.11, 4.692, 9.762], [1.164, 9.407, 5.65], [3.706, 4.853, 7.985], [9.131, 0.048, 5.891], [5.028, 4.861, 8.952], [3.899, 6.18, 7.049], [8.251, 3.614, 10.424], [9.299, 10.493, 7.521], [7.305, 4.55, 11.428], [7.837, 1.849, 13.224], [2.214, 6.34, 13.242], [9.624, 7.906, 7.608], [9.909, 9.75, 11.027], [9.848, 2.308, 14.754], [7.698, 0.479, 12.383], [4.483, 9.672, 10.399], [0.422, 7.996, 5.242], [8.974, 0.678, 11.287], [5.894, 3.807, 11.665], [5.53, 6.175, 9.805], [3.931, 3.467, 7.153], [6.352, 2.299, 7.252], [4.395, 0.877, 6.341], [0.125, 0.099, 5.185], [2.744, 9.601, 5.392], [0.374, 4.456, 12.974], [4.01, 9.148, 14.444], [9.46, 7.758, 5.972], [8.009, 9.787, 13.442], [7.792, 2.586, 6.599], [8.871, 6.288, 5.752], [6.964, 5.942, 10.603], [8.131, 4.836, 12.753], [4.425, 4.932, 13.474], [8.246, 1.367, 5.609], [5.179, 9.543, 11.851], [8.867, 2.793, 7.81], [3.356, 3.401, 11.556], [2.251, 5.004, 8.683], [7.91, 5.144, 8.133], [0.388, 2.771, 15.934], [3.472, 9.816, 8.164], [0.166, 9.707, 9.583], [4.435, 0.421, 19.414], [2.911, 7.18, 17.721], [1.33, 9.185, 23.487], [5.455, 2.263, 19.586], [8.06, 3.966, 17.932], [5.488, 5.688, 19.508], [5.786, 7.562, 17.727], [6.573, 5.687, 23.49], [3.011, 9.133, 19.709], [8.342, 0.686, 17.822], [1.645, 7.435, 21.67], [9.388, 9.19, 23.438], [9.384, 5.694, 23.445], [10.167, 9.906, 15.522], [7.672, 9.203, 16.386], [5.425, 0.437, 23.059], [4.175, 3.944, 21.477], [8.017, 5.69, 21.968], [5.537, 9.097, 19.724], [4.243, 7.393, 19.343], [4.175, 0.437, 21.472], [6.901, 3.939, 21.674], [6.867, 5.604, 18.079], [6.9, 0.438, 21.674], [3.033, 5.708, 19.899], [4.131, 5.697, 23.435], [8.3, 5.643, 19.843], [5.314, 9.634, 15.187], [5.429, 3.939, 23.062], [6.854, 2.22, 18.131], [6.899, 7.439, 21.677], [4.14, 3.998, 19.378], [1.648, 0.437, 21.67], [9.427, 0.439, 21.484], [9.387, 2.188, 23.439], [6.574, 9.189, 23.49], [1.646, 3.941, 21.665], [2.763, 9.186, 21.954], [4.132, 9.19, 23.427], [9.585, 0.664, 19.396], [1.748, 1.982, 18.26], [0.182, 0.437, 23.065], [9.426, 3.941, 21.485], [5.425, 7.438, 23.063], [5.892, 0.372, 17.992], [0.183, 3.938, 23.066], [8.32, 7.146, 17.789], [0.18, 7.436, 23.068], [0.714, 0.238, 18.446], [1.329, 5.684, 23.488], [8.499, 9.192, 19.747], [1.33, 2.191, 23.481], [3.237, 0.634, 17.842], [3.001, 2.186, 19.873], [9.528, 8.205, 16.255], [2.766, 5.689, 21.957], [8.015, 9.189, 21.966], [4.132, 2.19, 23.426], [9.581, 3.87, 19.292], [6.574, 2.188, 23.486], [1.63, 1.745, 15.992], [0.086, 8.294, 18.051], [8.017, 2.188, 21.965], [9.607, 7.198, 19.353], [2.764, 2.19, 21.952], [10.348, 2.768, 17.488], [8.226, 2.242, 19.828], [9.428, 7.436, 21.484], [0.214, 5.543, 18.716], [1.723, 5.633, 17.156], [6.983, 9.26, 18.326], [4.174, 7.437, 21.474], [6.688, 2.245, 16.055], [9.737, 2.702, 12.446], [5.327, 3.845, 15.611], [8.094, 0.678, 15.364], [0.308, 2.334, 19.802], [6.615, 5.456, 15.974], [5.943, 8.186, 12.192], [8.071, 7.662, 12.514], [2.586, 3.912, 17.939], [2.061, 9.268, 17.51], [9.527, 5.36, 14.644], [1.165, 0.147, 14.091], [0.402, 6.754, 15.938], [4.232, 7.464, 14.395], [5.424, 3.926, 17.729], [3.267, 5.35, 15.653], [8.393, 7.254, 14.796], [6.209, 0.321, 11.795], [6.317, 7.67, 15.528], [2.605, 9.388, 15.19]]}, "notes_on_the_results": {"known_limit": "Where our DFT code holds a lanthanide's 4f shell in the core, it uses pslibrary's PAW files with an added f projector. That projector was set by agreement with VASP, so a repeat in VASP isn't wholly independent. "}, "run_times": ["melt and quench of 2 cells with the learned potential PET-MAD, 64 runs (164 atoms): 2,118 to 5,476 s each on 4 vCPUs (AMD EPYC, Intel Xeon).", "r²SCAN relaxation in VASP, 128 runs (164 atoms): 1,031 to 5,583 s each on 16 vCPUs (AMD EPYC, Intel Xeon).", "HSE06 single point in VASP, 4 runs (164 atoms): 1,487 to 2,239 s each on 16 vCPUs (AMD EPYC)."]}